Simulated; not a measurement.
{"formula": "BaCa2MgSi2O8", "space_group": "P-3", "property": "band gap", "method": {"name": "HSE06, without phonons or spin–orbit coupling, but for the values that name the coupling", "program": "dft"}, "notes": ["HSE06's band edges were sought on its k-mesh, at points where the ground state's bands lie at or near their edges, and where its own levels pointed to a narrower gap. So a place that symmetry doesn't fix is usually taken from those bands, and is only rough.", "Coordinates of k are in the reciprocal axes of the conventional cell."], "caution": "The crystal's structure or ground state is in some doubt; see the notes after the results.", "values": {"band_gap_eV": 6.93, "gap_type": "indirect", "valence_top_at": "near k = (0.33, 0.32, 0.04)", "conduction_bottom_at": "Γ", "least_direct_gap_eV": 7.05, "least_direct_gap_at": "Γ", "band_gap_with_spin_orbit_eV": 6.93}, "structure": {"cell": {"a": 5.426, "c": 6.8}, "sites": [["Ba", "1a", 0, 0, 0], ["Ca", "2d", "1/3", "2/3", 0.3407], ["Mg", "1b", 0, 0, 0.5], ["Si", "2d", "1/3", "2/3", 0.7727], ["O", "2d", "1/3", "2/3", 0.0084], ["O", "6g", 0.1163, 0.3544, 0.6752]], "relaxed_in": "r²SCAN", "starting_structure": "a measured one from the Crystallography Open Database"}, "ground_state": {"method": "r²SCAN", "program": "dft", "energy_above_hull_meV_per_atom": 0, "band_gap_eV": 6.01, "magnetic_order": "none"}, "notes_on_the_results": {"notes": ["Spin–orbit coupling doesn't change the gap in r²SCAN on this structure, and so is taken not to change HSE06's.", "The remaining notes are on the crystal's structure and ground state.", "Learned potentials relaxed some other structures of this formula and put them higher, and DFT didn't calculate them, so one may still be lower."], "on_the_method": {"known_error": "In our tests on 19 crystals other than halides to which it gave over 6 eV, HSE06 missed the measured gap, mostly an edge of absorption, by 0.65 eV on average, and was usually too narrow."}}, "run_times": {"this_property": ["HSE06 single point with band energies (14 atoms, 36 k-points, bands at 1 k-point): 13 s on 16 vCPUs (AMD EPYC).", "r²SCAN+SOC single point with band energies (14 atoms, 72 k-points, with a search for the band edges): 60 s on 16 vCPUs (AMD EPYC).", "Together these used 19 vCPU-minutes.", "Of these, the runs added for a study of the band edges with spin–orbit coupling used 16 vCPU-minutes."]}}